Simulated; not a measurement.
{"formula": "Ca6Co3FeO12", "space_group": "C2", "property": "dielectric response", "method": {"name": "r²SCAN+U (U = 2.3 eV on Co and 2.5 eV on Fe) finite displacements for the vibrations and the Born charges, by forces and Berry phases, and HSE06 perturbation theory for the electronic permittivity, at 0 K, in its magnetic order", "program": "dft", "known_error": "In our tests of this method on magnetic insulators in which HSE06 gave a value, most of them with a U, the electronic permittivity was typically 5% from the measured one (12 crystals, whose mean errors reached 10%), and the static one typically 7% (15, many measured at room temperature, whose mean errors reached 21%)."}, "notes": ["Perturbation theory here doesn't take r²SCAN with spin, so the electronic permittivity is HSE06's, on the same structure.", "The indices and the reflectance, at normal incidence, hold well below the gap and above the vibrations, and the polarisability is by Clausius and Mossotti's relation. A single permittivity is a mean over directions, and the single index and the reflectance follow from the mean electronic permittivity. The principal indices are listed lowest first, and the birefringence is their spread.", "Tensors have x along a and y in the plane of a and b, and a Born tensor is that of the atom at its site's listed position, with a row for each direction of the field. An element's sites are numbered in the structure's order.", "The listed frequencies are harmonic, at Γ and transverse, with each degenerate set given once. Stability away from Γ wasn't calculated.", "The remaining notes are on the crystal's structure and ground state.", "In our tests on oxides, the gap in r²SCAN with a U missed measured ones by 0.5 eV on average, and was about as often too wide as too narrow.", "r²SCAN+U can choose the wrong magnetic order, or give one to a crystal that really has none.", "With a U, an order of the d orbitals can distort a crystal far more than it really does."], "caution": "Some of these results are doubtful; see the notes after them.", "structure": {"cell": {"a": 8.673, "b": 9.051, "c": 6.288, "beta": 93.54}, "sites": [["Ca", "2a", 0, 0, 0], ["Ca", "2b", 0, 0.2401, 0.5], ["Ca", "4c", 0.1826, 0.5542, 0.6318], ["Ca", "4c", 0.1827, 0.6835, 0.1315], ["Co", "2a", 0, 0.3641, 0], ["Co", "4c", 0.2493, 0.3704, 0.2506], ["Fe", "2b", 0, 0.8705, 0.5], ["O", "4c", 0.0592, 0.7716, 0.7901], ["O", "4c", 0.0611, 0.4708, 0.2922], ["O", "4c", 0.124, 0.0347, 0.6589], ["O", "4c", 0.1242, 0.2054, 0.1598], ["O", "4c", 0.2201, 0.4341, 0.9613], ["O", "4c", 0.2226, 0.8048, 0.4597]], "relaxed_in": "r²SCAN+U (U = 2.3 eV on Co and 2.5 eV on Fe)", "starting_structure": "a calculated one from the Materials Project"}, "values": {"static_permittivity": null, "electronic_permittivity": 4.53, "ionic_permittivity": null, "refractive_index": 2.13, "principal_refractive_indices": [2.013, 2.014, 2.339], "birefringence": 0.327, "reflectance_below_the_gap": 0.13, "electronic_polarisability_Å3_per_formula_unit": 31.8, "static_permittivity_tensor": null, "electronic_permittivity_tensor": [[4.98, 0, 0.68], [0, 4.06, 0], [0.68, 0, 4.54]], "born_charges_e": [{"site": "Ca1", "mean": 2.66, "tensor": [[2.9, 0, -0.23], [0, 2.75, 0], [-0.53, 0, 2.33]]}, {"site": "Ca2", "mean": 2.61, "tensor": [[2.66, 0, -0.22], [0, 2.56, 0], [-0.5, 0, 2.6]]}, {"site": "Ca3", "mean": 2.63, "tensor": [[2.31, 0.13, -0.25], [0.28, 2.83, 0.29], [-0.08, 0.19, 2.76]]}, {"site": "Ca4", "mean": 2.57, "tensor": [[2.36, 0.14, -0.18], [-0.18, 2.78, -0.29], [-0.06, -0.16, 2.58]]}, {"site": "Co1", "mean": 3.03, "tensor": [[4.02, 0, 1.33], [0, 1.91, 0], [1.5, 0, 3.17]]}, {"site": "Co2", "mean": 1.6, "tensor": [[1.85, -0.02, 0.52], [-0.05, 1.31, 0.06], [0.33, 0.09, 1.65]]}, {"site": "Fe", "mean": 3.26, "tensor": [[4.34, 0, 1.67], [0, 2.09, 0], [1.7, 0, 3.34]]}, {"site": "O1", "mean": -2.14, "tensor": [[-2.56, -0.41, -0.07], [-0.33, -1.76, 0.29], [-0.2, 0.34, -2.1]]}, {"site": "O2", "mean": -2.03, "tensor": [[-2.32, 0.34, -0.02], [0.28, -1.8, -0.25], [-0.01, -0.35, -1.97]]}, {"site": "O3", "mean": -2.12, "tensor": [[-2.12, 0.23, -0.55], [0.18, -2.4, -0.02], [-0.49, 0.14, -1.86]]}, {"site": "O4", "mean": -2.09, "tensor": [[-1.93, -0.17, -0.4], [-0.05, -2.42, 0.13], [-0.52, 0.11, -1.92]]}, {"site": "O5", "mean": -2.08, "tensor": [[-2.27, -0.17, -0.07], [-0.3, -1.59, 0.31], [0.09, 0.3, -2.38]]}, {"site": "O6", "mean": -2.13, "tensor": [[-2.28, 0.05, -0.25], [0.21, -1.61, -0.39], [-0.14, -0.36, -2.48]]}], "infrared_active_frequencies_cm-1": [20, 155, 170, 178, 185, 188, 190, 191, 192, 194, 197, 204, 204, 221, 223, 229, 230, 232, 238, 246, 248, 253, 254, 267, 271, 275, 276, 285, 288, 304, 305, 328, 336, 341, 348, 360, 401, 402, 404, 404, 419, 421, 437, 443, 443, 448, 451, 453, 519, 540, 542, 548, 550, 550, 552, 580, 585, 586, 587, 592, 626, 657], "permittivity_that_each_adds": null, "other_optical_frequencies_cm-1": [322], "highest_polar_longitudinal_frequency_cm-1": 676}, "ground_state": {"method": "r²SCAN+U", "program": "dft", "energy_above_hull_meV_per_atom": 11, "magnetic_order": "antiferromagnetic", "kind_of_order_is_decided_in_this_method": false}, "notes_on_the_results": {"notes": ["The static permittivity is too unsure to count as a result. A polar vibration, at 20 cm⁻¹, is too near zero to tell whether the crystal would distort, since for such a vibration a real frequency under 56 cm⁻¹ can't be told from an imaginary one. As calculated, the static permittivity would be 13.0 along b, and from 16.3 to 170 in the plane of a and c, with a mean of 66.2. The polar vibrations' mean frequency, weighted by what each adds and taken over inverse squares, is only roughly 22 cm⁻¹.", "The lowest optical vibration's kinetic energy is 48% Co, 27% O and 24% Ca, and the highest one's 100% O.", "The stiffness against its softest strain is too small, or too uncertain, to tell whether the structure is mechanically stable.", "Where the gap without exact exchange is narrow or closed, as it is here, HSE06's electronic permittivity can be far off.", "A comparison in PBEsol, with a U of 3.32 eV on Co and 3.5 eV on Fe, on the crystal relaxed again, gave no result. One of its runs stopped before its end. That relaxation, and any run in PBEsol with phonons or Berry phases, count in this record's times, but not in its values.", "The remaining notes are on the crystal's structure and ground state.", "The crystal's relaxation began in space group R32 with 22 atoms in the primitive cell, and didn't keep that symmetry."]}, "run_times": {"this_property": ["r²SCAN+U finite-difference Γ-point phonons with their ground state (44 atoms, 54 k-points, spin-polarised): 2.2 h on 16 vCPUs (Intel Xeon).", "r²SCAN+U single point with Berry-phase polarisation, 67 runs (44 atoms, 120 k-points, spin-polarised): 2.4 to 12 min each on 16 vCPUs, summing to 8.1 h.", "HSE06 single point (44 atoms, 20 k-points, spin-polarised): 56 min on 16 vCPUs (Intel Xeon).", "HSE06 DFPT permittivity and Born charges with their ground state (44 atoms, 20 k-points, further k-points of its own for the field's response, spin-polarised): 36 min on 32 vCPUs (Intel Xeon).", "PBEsol+U single point, 4 runs (44 atoms, spin-polarised): from 29 s (24 k-points) to 1.9 min (90 k-points) on 16 vCPUs (Intel Xeon), summing to 4.1 min.", "PBEsol+U search for the lowest filling of the orbitals (44 atoms, 6 k-points, spin-polarised, light settings): 20 min on 4 vCPUs (Intel Xeon).", "PBEsol+U relaxation (44 atoms, 40 k-points, spin-polarised, 6 steps): 2.0 min on 16 vCPUs (Intel Xeon).", "PBEsol+U single point with band energies, 2 runs (44 atoms, 90 k-points, spin-polarised): 42 s (bands at 10 k-points) and 4.5 min (bands at 104 k-points) on 16 vCPUs.", "PBEsol+U DFPT Γ-point phonons, permittivity and Born charges with their ground state, unfinished (44 atoms, 54 k-points, spin-polarised): 20 h on 16 vCPUs (Intel Xeon).", "Together these used 524 vCPU-hours."]}}